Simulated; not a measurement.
{"formula": "KBa3IrO6", "space_group": "R-3c", "property": "refractive index and optical absorption", "method": {"name": "r²SCAN by independent particles, moved to HSE06's gap, without excitons, local fields, phonons or spin–orbit coupling", "program": "dft", "known_error": "We have no test on magnets, and in our tests on 54 other crystals with direct gaps over 1.2 eV, it missed the refractive index measured below the gap by 3% on average."}, "notes": ["Spin–orbit coupling, which is left out, may change the gap and this spectrum.", "The onsets share the error of HSE06's gap. In our one test on a magnet of a 4d or 5d metal HSE06's gap was about 2 eV wider than the measured one, and in 44 magnetic insulators of 3d metals it missed by 0.7 eV on average.", "The remaining notes are on the crystal's structure and ground state.", "With spin–orbit coupling a gap in r²SCAN is usually too narrow, so it needn't be nearer the real one than the gap without.", "The magnetic orders were compared without spin–orbit coupling, which is strong on Ir, and can change which is lowest.", "r²SCAN can choose the wrong magnetic order, or give one to a crystal that really has none."], "caution": "Some of these results are doubtful; see the notes after them.", "values": {"refractive_index_at_long_wavelengths": 2.26, "electronic_permittivity": 5.1, "refractive_index_at_589_nm": 1.76, "refractive_index_at_589_nm_by_polarisation": {"across c": 1.81, "along c": 1.66}, "birefringence_at_long_wavelengths": 0.188, "birefringence_at_589_nm": 0.354, "abbe_number": null, "onset_of_direct_absorption_at_1_per_μm_eV": 1.6, "onset_above_band_gap_eV": 0.02, "onset_of_direct_absorption_at_10_per_μm_eV": 1.6, "direct_absorption_at_589_nm_per_μm": 3.5, "efficiency_of_an_ideal_solar_cell_0.5_μm_thick_by_direct_absorption_percent": 21.3}, "structure": {"cell": {"a": 10.089, "c": 12.678}, "sites": [["K", "6a", 0, 0, 0.25], ["Ba", "18e", 0.3595, 0, 0.25], ["Ir", "6b", 0, 0, 0], ["O", "36f", 0.0185, 0.1721, 0.4095]], "relaxed_in": "r²SCAN", "starting_structure": "a guess, made by putting other elements into another crystal's structure, and relaxing or resizing it with learned potentials"}, "ground_state": {"method": "r²SCAN", "program": "dft", "energy_above_hull_meV_per_atom": 0, "magnetic_order": "antiferromagnetic"}, "notes_on_the_results": {"notes": ["Every transition is moved up by 1.18 eV, which makes the least direct gap 1.60 eV, as in HSE06. The band gap in HSE06 is 1.58 eV, and without phonons nothing is absorbed between the two.", "The transition across r²SCAN's least direct gap is weak: its Kane energy 2|p|²/m is 0.02 eV, as a mean over polarisations (0.03 across c and 0.01 along c). Several states lie at each end, and the Kane energy is summed over those at one end. No transition at that point up to 3.0 eV higher has a mean Kane energy of 1 eV. But absorption is strong just above that gap, so the transition across the least direct gap doesn't describe the edge.", "The polarisations' onsets lie close together: their spread, from where one reaches 1 per μm to where all do, is 0.02 eV.", "Up to 9 eV, the mean ε₂, smoothed by 0.1 eV, has 5 peaks, of which the lowest in energy and the most prominent are 5.4 at 1.7 eV, 3.2 at 4.0 eV, 1.3 at 5.2 eV and 5.4 at 8.4 eV.", "Light of 589 nm lies above the direct gap, so the index there is the real part of a complex one, which we haven't tested and which can change fast with the wavelength. The mean index rises by 0.0969 from 656 to 486 nm, for an Abbe number of 7.9, which doesn't count, since the crystal absorbs at or near those wavelengths.", "Sunlight (AM1.5G) offers 26.3 mA/cm² above the band gap of 1.58 eV, of which a film 500 nm thick on a mirror, with no reflection at its front, absorbs 18.2. With only the radiative loss of a perfect absorber with that gap, a film's efficiency would be 21.3%. That is as uncertain as the absorption near the edge.", "The shift exceeds the gap that it corrects, so the strength of the absorption near the edge is uncertain. Where that absorption is strong, the index is uncertain too, even at long wavelengths. In a magnet one shift for all transitions is crude, and those within an ion's own shell, which colour many such crystals, are missing. Its magnetic order, with its orbitals, has less symmetry than the given structure, and so adds to any difference between polarisations. Domains, or warmth, would average that part out. If p, d or f levels of Ir form a band edge, spin–orbit coupling mixes them, which can brighten a weak or forbidden transition, though not one that parity forbids.", "The order of its spins splits polarisations that the given structure makes alike, so the spread of the onsets is unsure, and the birefringence may owe something to that order.", "HSE06 can hold up moments and open a false gap in a compound of a 4d or 5d metal that is really a metal, as many ruthenates and molybdates are.", "The remaining notes are on the crystal's structure and ground state.", "In its magnetic order, a distortion strains the crystal by up to 0.3% and shifts atoms by up to 0.06 Å, which is averaged out in the structure that is given.", "The ground state's band edges weren't searched for again with spin–orbit coupling, so its gap with that may be too wide.", "Without a U, the gap in r²SCAN of a compound with moments on an open d shell can be several times too narrow.", "By the formula's charges, its Ir has four 5d electrons, and in an octahedron spin–orbit coupling usually leaves such an ion with no moment (J = 0). So the real crystal may well have no moments on Ir, and no order of them. In our tests K₂OsBr₆ and Ba₂YIrO₆ kept their moments even with the coupling, though both are really non-magnetic (Warzanowski et al., doi:10.1103/PhysRevB.108.125120, 2023; and Hammerath et al., arXiv:1707.06027, 2017)."]}, "run_times": {"this_property": ["HSE06 single point with band energies (44 atoms, 12 k-points, bands at 8 k-points, spin-polarised): 2.5 min on 32 vCPUs (Intel Xeon).", "r²SCAN single point with independent-particle optics (44 atoms, 128 k-points, 414 bands, k·p interpolation between the k-points, spin-polarised): 4.4 min on 16 vCPUs (AMD EPYC).", "r²SCAN single point with independent-particle optics (44 atoms, 128 k-points, 1 k-point for the optics, 132 empty bands, spin-polarised): 3.0 min on 16 vCPUs (AMD EPYC).", "Together these used 3.3 vCPU-hours."]}}